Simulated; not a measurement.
{"formula": "Eu2MgVO6", "space_group": "C2/m", "property": "orbital make-up of the electronic states", "method": {"name": "r²SCAN, with Löwdin's projections of the states", "program": "our DFT code", "known_error": "In our tests on 61 crystals, our DFT code and VASP agreed within 0.05 eV on a centre and 1 point on a share nine times in ten, but another choice of orbitals often changes a share by 10 to 60% of itself, and typically moves a centre by 0.1 eV, or by 0.3 for an early metal's d and 0.7 for a metal's p."}, "notes": ["Our DFT code projects the states on free atoms' orbitals, made orthogonal by Löwdin's method, and our own script averages over energy, so counts and shares are approximate.", "A shell's centre is the mean energy of the middle 80% of its filled states, over all its element's atoms, and its marks are the means around their 10% and 90% points. Its count includes its share of the bonds, so a formally empty shell has one too.", "What a shell has below the lowest energy that is counted, as in the 2s bands of N, O and F, is left out, so its count can be short.", "Energies are from the Fermi level, and states are counted down to −12 eV. A shell may have gaps between its marks, so its centre is a mean and needn't be a level. Weight in a distant band can pull a mark far out, and the centre too.", "Densities of states are of both spins, and are converged to about 5%, except beside narrow peaks and in dips. Those at the Fermi level are averaged over about 0.1 eV, so beside a steep edge they take in its tail.", "The rest of the states lies in shells that aren't named, such as most elements' outer s, or in no orbital, as between the atoms. Most metals' empty p shells aren't projected on, so their neighbours' counts and shares take in part of that weight.", "The d shell of Eu is wide enough to take in part of the neighbours' states, so its weight in the filled states and at the Fermi level can be too high.", "These states are calculated without spin–orbit coupling, which would split Eu 4f.", "The remaining notes are on the crystal's structure and ground state.", "r²SCAN can make the volume of a compound of divalent Eu 5% too small. It also binds trivalent Eu too weakly, by about 0.6 eV for each Eu atom beyond its usual error, in our test against measurement.", "r²SCAN can choose the wrong magnetic order in a metal."], "caution": "The crystal's structure or ground state is in some doubt; see the notes after the results.", "structure": {"cell": {"a": 9.371, "b": 5.417, "c": 5.494, "beta": 125.37}, "sites": [["Eu", "4i", 0.2493, 0, 0.7403], ["Mg", "2a", 0, 0, 0], ["V", "2d", 0, 0.5, 0.5], ["O", "4i", 0.2621, 0, 0.1853], ["O", "8j", 0.0424, 0.2577, 0.3042]], "relaxed_in": "r²SCAN", "starting_structure": "a guess, made by putting other elements into another crystal's structure, and relaxing or resizing it with learned potentials"}, "values": {"filled_shells": {"Eu 5d": {"electrons_per_atom": 1.0, "centre_eV": -4.46, "lower_mark_eV": -6.1, "upper_mark_eV": -2.5}, "Eu 4f": {"electrons_per_atom": 6.5, "centre_eV": -0.73, "lower_mark_eV": -1.2, "upper_mark_eV": -0.3}, "V 3d": {"electrons_per_atom": 2.8, "centre_eV": -5.43, "lower_mark_eV": -6.3, "upper_mark_eV": -3.4}, "O 2p": {"electrons_per_atom": 4.9, "centre_eV": -3.95, "lower_mark_eV": -5.9, "upper_mark_eV": -2.3}}, "states_at_the_fermi_level_per_eV_per_atom": 0.94, "mean_states_per_eV_per_atom_in_ranges_from_the_fermi_level": {"−1.5 to 0 eV": 0.87, "−0.3 to 0 eV": 0.35, "0 to 0.3 eV": 0.34, "0 to 1.5 eV": 0.47}, "shares_at_the_fermi_level_percent": {"Eu 4f": 91, "O 2p": 4, "V 3d": 3, "Eu 5d": 1, "the rest": 1}, "states_at_the_fermi_level_per_eV_per_atom_of_its_element": {"Eu 5d": 0.042, "Eu 4f": 4.29, "V 3d": 0.29, "O 2p": 0.065}}, "ground_state": {"method": "r²SCAN", "program": "our DFT code", "energy_above_hull_meV_per_atom": 39, "magnetic_order": "ferromagnetic"}, "notes_on_the_results": {"notes": ["Within 1.5 eV of the Fermi level the density of states, per eV and atom and averaged over about 0.1 eV, is highest (2.85) at −0.95 eV. It stays above half of that from −1.08 to −0.88 eV. Unaveraged, it is under 0.002, as in a gap or a very light band, from about −1.92 to −1.07 eV.", "The remaining notes are on the crystal's structure and ground state.", "The crystal's relaxation began in space group R-3 with 10 atoms in the primitive cell, and didn't keep that symmetry.", "Its Eu has a moment of about 6 μB, which marks it as trivalent, or nearly so. The real trivalent ion has no moment in its ground state, since its orbital moment, which is left out here, cancels its spin. r²SCAN also puts its one empty majority-spin 4f level at or just above the Fermi level, which closes any real gap or makes it far too narrow.", "r²SCAN puts europium's filled 4f states too high, which often closes a gap, and then makes its magnetic order unreliable. In that functional the crystal's electrons nearly fill whole bands, so the real one may well be a semiconductor."]}, "run_times": {"this_property": ["Our DFT code, r²SCAN single point with density of states (10 atoms, 576 k-points, 3,825-point k-mesh for the density of states, spin-polarised): 5.0 min on 16 vCPUs (Intel Xeon)."]}}